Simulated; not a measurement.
{"formula": "SrZn2Sn2", "space_group": "C2/m", "property": "relaxed structure and formation energy", "method": {"name": "r²SCAN", "program": "dft", "known_error": "On alloys and other crystals with few anions or none in our tests, it missed measured formation enthalpies by 0.05 eV per atom and volumes by 1.5% on average. Its competing phases and elements may have used any of our builds. Put on one zero, their energies agreed within 0.13 meV per atom in nine of ten, but about one magnetic run in fifty ended in another state."}, "notes": ["A learned potential took the relaxation's first steps, and DFT finished it. No distortion of lower symmetry was looked for, except any that an order of spins or orbitals brings, so the crystal may be unstable against one.", "The values with spin–orbit coupling rest on a further run, with no atom moved. All the others leave it out.", "The hull is built from a list of measured and predicted phases of these elements, in the same method. Most of those were relaxed by a learned potential and then loosely by DFT, which in a few left the potential's cell as it was.", "The states at the Fermi level are averaged over about 0.1 eV.", "The formation energy is relative to fcc Sr (ferromagnetic in r²SCAN, unlike the real metal; the moments lower that metal by about 8 meV per Sr atom), hcp Zn and grey Sn.", "r²SCAN puts grey tin, the reference for Sn, about 0.1 eV per atom too far below white tin, the metal (against the real difference in Mehl et al., arXiv:2010.07168). So a metal's formation energy can be about 0.1 eV too high for each Sn atom, as our fit to measured intermetallics also finds, with a wide scatter. That changes its energy above the hull only where elemental Sn is a competing phase."], "structure": {"cell": {"a": 6.694, "b": 6.503, "c": 6.445, "beta": 119}, "sites": [["Sr", "2a", 0, 0, 0], ["Zn", "4h", 0, 0.2006, 0.5], ["Sn", "4i", 0.4185, 0, 0.7428]], "relaxed_in": "r²SCAN", "before_relaxation": {"source": "a calculated one from the Alexandria database", "space_group": "C2/m", "cell": {"a": 6.742, "b": 6.586, "c": 6.488, "beta": 118.7}, "sites": [["Sr", "2a", 0, 0, 0], ["Zn", "4h", 0, 0.2002, 0.5], ["Sn", "4i", 0.4191, 0, 0.7427]]}}, "values": {"formation_energy_eV_per_atom": -0.394, "energy_above_hull_meV_per_atom": 7, "cohesive_energy_eV_per_atom": 2.65, "band_gap_eV": 0.0, "states_at_fermi_level_per_eV_per_atom": 0.08, "unenhanced_sommerfeld_coefficient_mJ_per_K2_per_mol_of_atoms": 0.18, "density_g_per_cm3": 6.17, "volume_Å3_per_atom": 24.54, "magnetic_order": "none", "formation_energy_with_spin_orbit_eV_per_atom": -0.394, "band_gap_with_spin_orbit_eV": 0.0, "states_at_fermi_level_with_spin_orbit_per_eV_per_atom": 0.08, "dimensions_of_bonding": 3, "is_polar": false, "nearest_neighbours_Å": {"Zn–Zn": 2.61, "Zn–Sn": 2.71, "Sr–Sn": 3.41}, "neighbours": {"Sr": "8 Sn (2 at 3.41, 4 at 3.57 and 2 at 3.89 Å) and 8 Zn (4 at 3.48 and 4 at 3.86 Å) [2 more Sn at 4.21 Å]", "Zn": "1 Zn at 2.61 Å, 4 Sn (2 at 2.71 and 2 at 2.78 Å) and 4 Sr (2 at 3.48 and 2 at 3.86 Å) [2 more Zn at 3.41 Å]", "Sn": "4 Zn (2 at 2.71 and 2 at 2.78 Å), 1 Sn at 2.95 Å and 4 Sr (1 at 3.41, 2 at 3.57 and 1 at 3.89 Å) [1 more Sn at 3.78 Å]"}, "lowest_mixture_of_other_formulas": [{"formula": "SrSn2", "space_group": "P6_3mc", "share_of_atoms": 0.506, "formation_energy_eV_per_atom": -0.604, "structure_is_by_analogy": true}, {"formula": "Sr4Zn51", "space_group": "R-3", "share_of_atoms": 0.431, "formation_energy_eV_per_atom": -0.219, "structure_is_from": "the Materials Project"}, {"formula": "Sn", "share_of_atoms": 0.063}], "energy_above_that_mixture_meV_per_atom": 6}, "notes_on_the_results": {"notes": ["The crystal lies 7 meV per atom above another structure of this formula, one from the Materials Project in space group P2_1/m. That structure has a formation energy of −0.401 eV per atom and 24.3 Å³ per atom, and is listed with 10 atoms in its primitive cell. On its own mesh of k-points, that structure's gap is zero in r²SCAN. The Materials Project or the COD lists a sample in that space group.", "No lower state came from starting with parallel spins.", "It has no gap, as the valence and conduction bands overlap, by at least 0.52 eV.", "With spin–orbit coupling it has no gap, as the valence and conduction bands overlap by at least 0.50 eV. Without it there is none, as they overlap by at least 0.52 eV. The two overlaps come from different k-points, so a change in them needn't all be the coupling's."]}, "run_times": {"relaxation_and_ground_state": ["The learned potential PET-MAD, first guess at the structure, which DFT may not use (5 atoms): 12 s on 4 vCPUs (AMD EPYC).", "r²SCAN single point, 5 runs (5 atoms): from 9 s (72 k-points, spin-polarised) to 25 s (864 k-points) on 4 vCPUs (Intel Xeon), summing to 79 s.", "r²SCAN relaxation (5 atoms, 360 k-points, 7 steps): 16 s on 16 vCPUs (Intel Xeon).", "r²SCAN single point with band energies, 2 runs (5 atoms, 360 k-points): 10 s (bands at 491 k-points) and 88 s (bands at 1,746 k-points) on 16 vCPUs (Intel Xeon).", "r²SCAN single point with band energies, 2 runs (5 atoms, 360 k-points): 15 s (bands at 44 k-points) and 17 s (bands at 52 k-points) on 4 vCPUs (Intel Xeon).", "r²SCAN single point with density of states (5 atoms, 147 k-points, 1,176-point k-mesh for the density of states): 26 s on 4 vCPUs (Intel Xeon).", "r²SCAN+SOC single point with density of states (5 atoms, 147 k-points, 1,176-point k-mesh for the density of states): 54 s on 16 vCPUs (Intel Xeon).", "r²SCAN+SOC single point with band energies (5 atoms, 147 k-points, bands at 14 k-points): 8 s on 16 vCPUs (Intel Xeon).", "Together these used 57 vCPU-minutes."]}}